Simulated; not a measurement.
{"formula": "K3TlCl6", "space_group": "P2_1/c", "property": "band gap under pressure", "method": {"name": "r²SCAN+rVV10, from cells of slightly less and more volume with the shape and atoms relaxed, at 0 K", "program": "dft", "known_error": "In our tests of r²SCAN on nine mostly stiff crystals without moments, the gap's dE/d ln V was on average 1.0 eV from the measured one and its dE/dP 7 meV per GPa, though a soft crystal's error per GPa can be many times that."}, "notes": ["The slopes leave out spin–orbit coupling, which can change them.", "The remaining notes are on the crystal's structure and ground state.", "The gap of a halide in r²SCAN+rVV10 is typically 25 to 35% too narrow, by our tests."], "values": {"gap_slope_with_pressure_meV_per_GPa": 97.4, "gap_slope_with_log_volume_eV": -1.76, "least_direct_gap_slope_with_log_volume_eV": -1.6, "hydrostatic_bulk_modulus_GPa": 18.1}, "structure": {"cell": {"a": 7.176, "b": 7.871, "c": 12.504, "beta": 123.5}, "sites": [["K", "2a", 0, 0, 0], ["K", "4e", 0.2126, 0.0877, 0.7478], ["Tl", "2d", 0.5, 0, 0.5], ["Cl", "4e", 0.1471, 0.1696, 0.4448], ["Cl", "4e", 0.2699, 0.716, 0.4286], ["Cl", "4e", 0.4017, 0.0509, 0.2698]], "relaxed_in": "r²SCAN+rVV10", "starting_structure": "a calculated one from the Open Quantum Materials Database"}, "ground_state": {"method": "r²SCAN+rVV10", "program": "dft", "energy_above_hull_meV_per_atom": 16, "band_gap_eV": 3.09, "band_gap_with_spin_orbit_eV": 3.09, "magnetic_order": "none"}, "notes_on_the_results": {"notes": ["With 2% less and more volume (steps of 0.02 in ln V), and the shape and atoms relaxed, the pressure changes by +0.37 and −0.35 GPa, which is a bulk modulus of 18.1 GPa. Each 1% of volume changes a by 0.56%, b by 0.08% and c by 0.52%, and the angles too.", "The r²SCAN+rVV10 gap changes by +34 meV when squeezed and by −37 meV when stretched, so dE/d ln V is −1.76 eV and dE/dP is 97.4 meV per GPa.", "The least direct gap changes by +31 meV when squeezed and by −34 meV when stretched, so its dE/d ln V is −1.60 eV and its dE/dP is 88.7 meV per GPa.", "The remaining notes are on the crystal's structure and ground state.", "The crystal lies 16 meV per atom above another structure of this formula, one built by analogy with a form of K₃YCl₆, in space group P2_1/c too but with its atoms arranged differently."]}, "run_times": {"this_property": ["r²SCAN+rVV10 relaxation in a fixed cell, 9 runs (20 atoms, 72 k-points): from 8 s (1 step) to 30 s (4 steps) on 16 vCPUs, summing to 2.3 min.", "r²SCAN+rVV10 single point with band energies, 3 runs (20 atoms, 24 k-points, bands at 39 k-points): 7 to 16 s each on 16 vCPUs, summing to 37 s.", "Together these used 46 vCPU-minutes."]}}